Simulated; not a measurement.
{"formula": "Zr2CoRu", "space_group": "P4/mmm", "property": "plasma frequency and Fermi velocity", "method": {"name": "r²SCAN", "program": "The DFT code and BoltzTraP2 26.3.1", "known_error": "In our tests on 28 metals, its plasma frequencies missed the measured ones by 13% in the median and were mostly too high, most of all in the magnets Fe and FeSn, at 1.7 and 2.6 times the measured."}, "notes": ["BoltzTraP2 interpolated the bands from 272 irreducible k-points. The sums over the Fermi surface are at 300 K, without spin–orbit coupling. The plasma frequency is Drude's, unscreened. All electrons are taken to have one mean free path λ, which isn't calculated. Correlations that make electrons heavier are left out.", "These are the figures of the magnetic order that is given, and can change much with that order.", "The remaining notes are on the crystal's structure and ground state.", "r²SCAN puts the magnetic metals Cr, Fe and Co too low in energy beside many of their compounds, so one that has been made can seem unstable, most of all where that element is among its competing phases.", "r²SCAN can give a metal moments that are too large, or that the real one lacks, and can choose the wrong order."], "values": {"plasma_frequency_eV": 5.0, "rms_fermi_velocity_1e5_m_per_s": 5.79, "resistivity_times_mean_free_path_1e-16_ohm_m2": 11.9, "lowest_plasma_frequency_eV": 4.97, "highest_plasma_frequency_eV": 5.05, "resistivity_times_mean_free_path_along_best_axis_1e-16_ohm_m2": 11.7, "resistivity_times_mean_free_path_along_worst_axis_1e-16_ohm_m2": 12.5, "spin_polarisation_of_current_percent": 22}, "structure": {"cell": {"a": 4.586, "c": 3.232}, "sites": [["Zr", "2e", 0, 0.5, 0.5], ["Co", "1a", 0, 0, 0], ["Ru", "1c", 0.5, 0.5, 0]], "relaxed_in": "r²SCAN", "starting_structure": "a calculated one from the Alexandria database"}, "ground_state": {"method": "r²SCAN", "program": "dft", "energy_above_hull_meV_per_atom": 17, "magnetic_order": "ferromagnetic"}, "notes_on_the_results": {"notes": ["The plasma frequency is 4.97 eV in the ab plane and 5.05 along c, with a root mean square of 5.00.", "The resistivity times λ is 11.7 × 10⁻¹⁶ Ω m² in the ab plane and 12.5 along c, with a harmonic mean of 11.9.", "The mean plasma frequency is 3.91 eV for the majority spin and 3.12 eV for the minority spin, which add in squares. In these sums the two spins have 0.37 and 0.12 states per eV and atom, with root-mean-square velocities of 5.20 and 7.31 × 10⁵ m/s. With one relaxation time, the current's spin polarisation is 22%, in favour of the majority spin."]}, "run_times": {"this_property": ["r²SCAN single point with band energies, 3 runs (4 atoms, 3,456 k-points, spin-polarised): from 15 s (bands at 110 k-points) to 19 s (bands at 320 k-points) on 16 vCPUs, summing to 49 s.", "BoltzTraP2, band interpolation and Boltzmann transport, 2 runs (4 atoms, 12 bands): 11 s (272 irreducible k-points) and 12 s (110 irreducible k-points) on 4 vCPUs (Intel Xeon).", "Together these used 15 vCPU-minutes."]}}